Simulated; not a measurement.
{"formula": "DyMnGa", "space_group": "P-62m", "property": "magnetic moments under pressure", "method": {"name": "r²SCAN, from cells of slightly less and more volume with the shape and atoms relaxed, at 0 K", "program": "our DFT code", "known_error": "In our tests of r²SCAN on three strongly magnetic metals, the net moment's fall with pressure was within 12% of the measured one in two of them, but three times too small in YFe₂, and in 29 crystals whose d ln m/d ln V was 1 or more, another meta-GGA found no magnetic order in half, and typically differed by a factor of two in the rest; none of those tests used our PAW files with 4f in the core."}, "notes": ["r²SCAN can give V, Cr or Mn moments that are too large, or that the real metal lacks, and may then make it far too soft. In one test, on ten metals in which a third or more of the atoms were of those elements and had at least 1 μB, three bulk moduli were 24 to 43% below the measured ones, and the rest within 18%.", "The remaining notes are on the crystal's structure and ground state.", "Dy is calculated as trivalent, with its 4f electrons held in the core, so their moment and levels are left out. Its PAW file is pslibrary's, regenerated with an added f projector that was set by agreement with VASP.", "r²SCAN can give a metal moments that are too large, or that the real one lacks, and can choose the wrong order.", "r²SCAN's large moments on Mn made several metals' volumes over 5% too large in our tests."], "caution": "The crystal's structure or ground state is in some doubt; see the notes after the results.", "structure": {"cell": {"a": 7.037, "c": 4.272}, "sites": [["Dy", "3f", 0.4234, 0, 0], ["Mn", "3g", 0.7669, 0, 0.5], ["Ga", "1a", 0, 0, 0], ["Ga", "2d", "1/3", "2/3", 0.5]], "relaxed_in": "r²SCAN", "starting_structure": "a calculated one from the Materials Project"}, "values": {"log_moment_slope_with_log_volume": 0.45, "hydrostatic_bulk_modulus_GPa": 74.9}, "ground_state": {"method": "r²SCAN", "program": "our DFT code", "energy_above_hull_meV_per_atom": 0, "magnetic_order_without_4f_moments": "antiferromagnetic", "kind_of_order_is_decided_in_this_method": false}, "notes_on_the_results": {"notes": ["With 2% less and more volume (steps of 0.02 in ln V), and the shape and atoms relaxed, in the same magnetic order, the pressure changes by +1.56 and −1.44 GPa, which is a bulk modulus of 74.9 GPa. Each 1% of volume changes a by 0.35% and c by 0.30%.", "The integral of the spin density's size, which is 1.55 μB per atom, changes by −0.91% when squeezed and by +0.87% when stretched, so d ln m/d ln V is 0.45.", "The remaining notes are on the crystal's structure and ground state.", "The magnetic order is undecided, since the lowest states are too close to rank with confidence.", "A non-collinear magnetic order, of which none was calculated, is likely to be lower.", "In its magnetic order, a distortion shifts atoms by up to 0.03 Å, which is averaged out in the structure that is given."]}, "run_times": {"this_property": ["Our DFT code, r²SCAN relaxation in a fixed cell, 7 runs (18 atoms, 240 k-points, spin-polarised): from 2.2 min (1 step) to 4.8 min (4 steps) on 16 vCPUs (AMD EPYC), summing to 27 min."]}}